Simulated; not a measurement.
{"series": "Selective deposition: a molecule's loss from a layer of Et₂S [diethyl sulfide] on each surface, by H₂ [hydrogen]", "what_changes": "the surface", "about": "These values are gathered from the members' own records, and the series may have further members that aren't given here. A pair of members is compared in the methods that have both. The methods disagree on it if two put it in opposite orders, each by more than any stated margin, and it's otherwise too close to tell if one is within that margin. Signs are counted likewise. A percentage is null where the mean size is within the margin. Agreement between methods doesn't show that they're right.", "quantities": [{"quantity": "the energy of the fastest reaction's top, from the reactants, in eV", "methods_and_checks": ["Each member is the first loss from one small, full layer, of a molecule from its better-held half (or of the nearest pairs, for a disulfide). A molecule's going back as it came is left out of the losses by heat. Which sorts were searched depends on what lies near those molecules, such as a proton of the face's, so a difference between members may be their packings' doing. A lower path, or another reaction altogether, may exist. Plane-wave PAW DFT on slabs in the DFT code. Learned potentials proposed the structures, r²SCAN+rVV10 converged them, and any other method is a single point on those. Energies have no zero-point terms. The fastest of the searched reactions is taken for each member, by transition-state theory at 250 °C and 10 Pa, so its sort can change along the series. No rate can exceed the gas's collisions with a site. A star marks what is bound to the surface, and an amorphous face is one small patch, whose sites may not be typical. A product can fall back until its by-product leaves, or until a further step uses it up, which is assumed to take a second. An H atom that splits off an arriving molecule on a metal is assumed not to return. This method's transition states missed our check against measurements: r²SCAN+rVV10 put 18 of 19, mostly of small molecules on silicon and metals, lower against the gas than experiments do, and was off by 0.38 eV on average (76% of their mean size, or 3.7 decades in a rate at 250 °C), and rev-vdW-DF2 by 0.30 eV (59%). A second check judged r²SCAN+rVV10's mean errors by pass marks that we fixed beforehand. Its measurements are mostly of small molecules, and its desorptions mostly of weakly bound ones, near 200 K. The 55 free-energy barriers to desorption from metals were 22% off, mostly too high, which passes, but is no better than guessing one value for all (rev-vdW-DF2 was 30% off, mostly too low, and misses). Without Au and Ag r²SCAN+rVV10's error is 32%, which would miss. The 31 on bare oxides and graphite were 18% off, which passes (rev-vdW-DF2 was 29% off, and misses). The 20 prefactors of desorption were 1.5 decades off, mostly too high, which only just passes, but is no better than guessing one value for all. The 16 free-energy barriers to a first reaction on metals were 26% off, mostly too low, which misses (rev-vdW-DF2 was 26% off, mostly too low, and misses). The 14 free-energy barriers to a layer's decomposition on metals were 51% off, mostly too high, which misses, and is no better than guessing one value for all (rev-vdW-DF2 was 50% off, and misses). The worst was four times too high, in a perfect layer that left its fragments no free site, and 3 more layers gave no value. The 10 chances that a precursor reacts at a collision were 4.2 decades off, too high in 8, which misses, and is no better than guessing one value for all (rev-vdW-DF2 was 4.0 decades off, too high in 8, and misses). About half of those references are our estimates from the dose that saturates a face, whereas the calculation is for its best site. The 12 chances that H₂ or CH₄ reacts at a collision with a metal were 1.6 decades off, too high in 12, which passes (rev-vdW-DF2 was 1.0 decades off, too high in 10, and passes). The 43 full layers' densities were 27% off, which misses. On metals the outcome was right for 42 of 43 molecules that react on heating, and 18 of 27 that leave whole, which misses. Another 5 of its slowest cases hadn't ended. No rate was checked for a precursor of Mo, Ru or Hf, on a native oxide, or for any precursor on a layer. These are calculated steps on ideal slabs, and no forecast of whether or where a film grows, even where the methods agree. A rule that we built on such steps called 22 of 50 published cases of selective deposition rightly (44%), where always saying “no selectivity” gets 25."], "members": [{"member": "bare Cu(111)", "note": "C₄H₉S* + H₂ → Et₂S + H*. Its cell is the wider one.", "r²SCAN+rVV10": 0.47, "rev-vdW-DF2": 0.64, "optB88-vdW": 0.75}, {"member": "bare Mo(110)", "note": "C₂H₅S* + H₂ → C₂H₆S + H*. Its saddle is very loose, or another motion's. In r²SCAN+rVV10 its products lie 1.40 eV above that top, which can matter more to its rate. Its cell is the wider one. The layer is crowded, in that its weakest molecule gains 0.8 eV less than a lone one in r²SCAN+rVV10. Any one molecule's loss can relieve that, so a fast loss may only thin the layer.", "r²SCAN+rVV10": 0.47, "rev-vdW-DF2": 0.51, "optB88-vdW": 0.57}, {"member": "bare Ru(0001)", "note": "C₂H₅S* + H₂ → C₂H₆S + H*. In r²SCAN+rVV10 its products lie 0.89 eV above that top, which can matter more to its rate. Its cell is the wider one. The bound molecule has a bond far longer than in the gas (H–H, by 28%), so it's only loosely called whole. The layer is crowded, in that its weakest molecule gains 0.5 eV less than a lone one in r²SCAN+rVV10. Any one molecule's loss can relieve that, so a fast loss may only thin the layer. ", "r²SCAN+rVV10": 0.85, "rev-vdW-DF2": 0.88, "optB88-vdW": 0.9}, {"member": "bare TiN(100)", "note": "C₂H₅S* + H₂ → C₂H₆S + H*. In r²SCAN+rVV10 its products lie 1.19 eV above that top, which can matter more to its rate. Its cell is the wider one.", "r²SCAN+rVV10": 0.43, "rev-vdW-DF2": 0.48, "optB88-vdW": 0.51}], "agreement": {"margin": 0.03, "all methods": {"on_each_member's_sign": {"agree": 4, "disagree": 0}, "on_each_pair's_order": {"agree": 4, "disagree": 0, "too_close_to_tell": 2}}, "rev-vdW-DF2 against r²SCAN+rVV10": {"on_each_member's_sign": {"agree": 4, "disagree": 0}, "on_each_pair's_order": {"agree": 4, "disagree": 0, "too_close_to_tell": 2}, "mean_difference": 0.0725, "mean_absolute_difference_as_percent_of_the_mean_size": 13.1, "mean_absolute_difference_in_changes_between_members_as_percent_of_their_mean_size": 34.1}, "optB88-vdW against r²SCAN+rVV10": {"on_each_member's_sign": {"agree": 4, "disagree": 0}, "on_each_pair's_order": {"agree": 5, "disagree": 0, "too_close_to_tell": 1}, "mean_difference": 0.128, "mean_absolute_difference_as_percent_of_the_mean_size": 23.0, "mean_absolute_difference_in_changes_between_members_as_percent_of_their_mean_size": 56.3}}}, {"quantity": "the fastest reaction's effective free-energy barrier G at 250 °C and 10 Pa, in eV, such that its rate for a site is (kT/h) exp(−G/kT)", "methods_and_checks": ["Each member is the first loss from one small, full layer, of a molecule from its better-held half (or of the nearest pairs, for a disulfide). A molecule's going back as it came is left out of the losses by heat. Which sorts were searched depends on what lies near those molecules, such as a proton of the face's, so a difference between members may be their packings' doing. A lower path, or another reaction altogether, may exist. Plane-wave PAW DFT on slabs in the DFT code. Learned potentials proposed the structures, r²SCAN+rVV10 converged them, and any other method is a single point on those. Energies have no zero-point terms. The fastest of the searched reactions is taken for each member, by transition-state theory at 250 °C and 10 Pa, so its sort can change along the series. No rate can exceed the gas's collisions with a site. A star marks what is bound to the surface, and an amorphous face is one small patch, whose sites may not be typical. A product can fall back until its by-product leaves, or until a further step uses it up, which is assumed to take a second. An H atom that splits off an arriving molecule on a metal is assumed not to return. This method's transition states missed our check against measurements: r²SCAN+rVV10 put 18 of 19, mostly of small molecules on silicon and metals, lower against the gas than experiments do, and was off by 0.38 eV on average (76% of their mean size, or 3.7 decades in a rate at 250 °C), and rev-vdW-DF2 by 0.30 eV (59%). A second check judged r²SCAN+rVV10's mean errors by pass marks that we fixed beforehand. Its measurements are mostly of small molecules, and its desorptions mostly of weakly bound ones, near 200 K. The 55 free-energy barriers to desorption from metals were 22% off, mostly too high, which passes, but is no better than guessing one value for all (rev-vdW-DF2 was 30% off, mostly too low, and misses). Without Au and Ag r²SCAN+rVV10's error is 32%, which would miss. The 31 on bare oxides and graphite were 18% off, which passes (rev-vdW-DF2 was 29% off, and misses). The 20 prefactors of desorption were 1.5 decades off, mostly too high, which only just passes, but is no better than guessing one value for all. The 16 free-energy barriers to a first reaction on metals were 26% off, mostly too low, which misses (rev-vdW-DF2 was 26% off, mostly too low, and misses). The 14 free-energy barriers to a layer's decomposition on metals were 51% off, mostly too high, which misses, and is no better than guessing one value for all (rev-vdW-DF2 was 50% off, and misses). The worst was four times too high, in a perfect layer that left its fragments no free site, and 3 more layers gave no value. The 10 chances that a precursor reacts at a collision were 4.2 decades off, too high in 8, which misses, and is no better than guessing one value for all (rev-vdW-DF2 was 4.0 decades off, too high in 8, and misses). About half of those references are our estimates from the dose that saturates a face, whereas the calculation is for its best site. The 12 chances that H₂ or CH₄ reacts at a collision with a metal were 1.6 decades off, too high in 12, which passes (rev-vdW-DF2 was 1.0 decades off, too high in 10, and passes). The 43 full layers' densities were 27% off, which misses. On metals the outcome was right for 42 of 43 molecules that react on heating, and 18 of 27 that leave whole, which misses. Another 5 of its slowest cases hadn't ended. No rate was checked for a precursor of Mo, Ru or Hf, on a native oxide, or for any precursor on a layer. These are calculated steps on ideal slabs, and no forecast of whether or where a film grows, even where the methods agree. A rule that we built on such steps called 22 of 50 published cases of selective deposition rightly (44%), where always saying “no selectivity” gets 25."], "members": [{"member": "bare Cu(111)", "note": "C₄H₉S* + H₂ → Et₂S + H*. In r²SCAN+rVV10 that rate is 10^-0.9 s⁻¹. Its cell is the wider one.", "r²SCAN+rVV10": 1.45, "rev-vdW-DF2": 1.62, "optB88-vdW": 1.73}, {"member": "bare Mo(110)", "note": "C₂H₅S* + H₂ → C₂H₆S + H*. Its saddle is very loose, or another motion's. In r²SCAN+rVV10 its products lie 1.40 eV above that top, which can matter more to its rate. In r²SCAN+rVV10 that rate is 10^-13.1 s⁻¹. Its cell is the wider one. The layer is crowded, in that its weakest molecule gains 0.8 eV less than a lone one in r²SCAN+rVV10. Any one molecule's loss can relieve that, so a fast loss may only thin the layer.", "r²SCAN+rVV10": 2.71, "rev-vdW-DF2": 2.48, "optB88-vdW": 2.51}, {"member": "bare Ru(0001)", "note": "C₂H₅S* + H₂ → C₂H₆S + H*. In r²SCAN+rVV10 its products lie 0.89 eV above that top, which can matter more to its rate. In r²SCAN+rVV10 that rate is 10^-8.8 s⁻¹. Its cell is the wider one. The bound molecule has a bond far longer than in the gas (H–H, by 28%), so it's only loosely called whole. The layer is crowded, in that its weakest molecule gains 0.5 eV less than a lone one in r²SCAN+rVV10. Any one molecule's loss can relieve that, so a fast loss may only thin the layer. ", "r²SCAN+rVV10": 2.26, "rev-vdW-DF2": 2.12, "optB88-vdW": 2.15}, {"member": "bare TiN(100)", "note": "C₂H₅S* + H₂ → C₂H₆S + H*. In r²SCAN+rVV10 its products lie 1.19 eV above that top, which can matter more to its rate. In r²SCAN+rVV10 that rate is 10^-8.1 s⁻¹. Its cell is the wider one.", "r²SCAN+rVV10": 2.19, "rev-vdW-DF2": 2.17, "optB88-vdW": 2.31}], "agreement": {"margin": 0.05, "all methods": {"on_each_member's_sign": {"agree": 4, "disagree": 0}, "on_each_pair's_order": {"agree": 5, "disagree": 1}}, "rev-vdW-DF2 against r²SCAN+rVV10": {"on_each_member's_sign": {"agree": 4, "disagree": 0}, "on_each_pair's_order": {"agree": 5, "disagree": 0, "too_close_to_tell": 1}, "mean_difference": -0.055, "mean_absolute_difference_as_percent_of_the_mean_size": 6.5, "mean_absolute_difference_in_changes_between_members_as_percent_of_their_mean_size": 34.3}, "optB88-vdW against r²SCAN+rVV10": {"on_each_member's_sign": {"agree": 4, "disagree": 0}, "on_each_pair's_order": {"agree": 5, "disagree": 1}, "mean_difference": 0.0225, "mean_absolute_difference_as_percent_of_the_mean_size": 8.2, "mean_absolute_difference_in_changes_between_members_as_percent_of_their_mean_size": 43.4}}}, {"quantity": "the fastest reaction's barrier from the bound molecule, in eV", "methods_and_checks": ["Each member is the first loss from one small, full layer, of a molecule from its better-held half (or of the nearest pairs, for a disulfide). A molecule's going back as it came is left out of the losses by heat. Which sorts were searched depends on what lies near those molecules, such as a proton of the face's, so a difference between members may be their packings' doing. A lower path, or another reaction altogether, may exist. Plane-wave PAW DFT on slabs in the DFT code. Learned potentials proposed the structures, r²SCAN+rVV10 converged them, and any other method is a single point on those. Energies have no zero-point terms. The fastest of the searched reactions is taken for each member, by transition-state theory at 250 °C and 10 Pa, so its sort can change along the series. No rate can exceed the gas's collisions with a site. A star marks what is bound to the surface, and an amorphous face is one small patch, whose sites may not be typical. A product can fall back until its by-product leaves, or until a further step uses it up, which is assumed to take a second. An H atom that splits off an arriving molecule on a metal is assumed not to return. This method's transition states missed our check against measurements: r²SCAN+rVV10 put 18 of 19, mostly of small molecules on silicon and metals, lower against the gas than experiments do, and was off by 0.38 eV on average (76% of their mean size, or 3.7 decades in a rate at 250 °C), and rev-vdW-DF2 by 0.30 eV (59%). A second check judged r²SCAN+rVV10's mean errors by pass marks that we fixed beforehand. Its measurements are mostly of small molecules, and its desorptions mostly of weakly bound ones, near 200 K. The 55 free-energy barriers to desorption from metals were 22% off, mostly too high, which passes, but is no better than guessing one value for all (rev-vdW-DF2 was 30% off, mostly too low, and misses). Without Au and Ag r²SCAN+rVV10's error is 32%, which would miss. The 31 on bare oxides and graphite were 18% off, which passes (rev-vdW-DF2 was 29% off, and misses). The 20 prefactors of desorption were 1.5 decades off, mostly too high, which only just passes, but is no better than guessing one value for all. The 16 free-energy barriers to a first reaction on metals were 26% off, mostly too low, which misses (rev-vdW-DF2 was 26% off, mostly too low, and misses). The 14 free-energy barriers to a layer's decomposition on metals were 51% off, mostly too high, which misses, and is no better than guessing one value for all (rev-vdW-DF2 was 50% off, and misses). The worst was four times too high, in a perfect layer that left its fragments no free site, and 3 more layers gave no value. The 10 chances that a precursor reacts at a collision were 4.2 decades off, too high in 8, which misses, and is no better than guessing one value for all (rev-vdW-DF2 was 4.0 decades off, too high in 8, and misses). About half of those references are our estimates from the dose that saturates a face, whereas the calculation is for its best site. The 12 chances that H₂ or CH₄ reacts at a collision with a metal were 1.6 decades off, too high in 12, which passes (rev-vdW-DF2 was 1.0 decades off, too high in 10, and passes). The 43 full layers' densities were 27% off, which misses. On metals the outcome was right for 42 of 43 molecules that react on heating, and 18 of 27 that leave whole, which misses. Another 5 of its slowest cases hadn't ended. No rate was checked for a precursor of Mo, Ru or Hf, on a native oxide, or for any precursor on a layer. These are calculated steps on ideal slabs, and no forecast of whether or where a film grows, even where the methods agree. A rule that we built on such steps called 22 of 50 published cases of selective deposition rightly (44%), where always saying “no selectivity” gets 25."], "members": [{"member": "bare Mo(110)", "note": "C₂H₅S* + H₂ → C₂H₆S + H*. Its saddle is very loose, or another motion's. In r²SCAN+rVV10 its products lie 1.40 eV above that top, which can matter more to its rate. Its cell is the wider one. The layer is crowded, in that its weakest molecule gains 0.8 eV less than a lone one in r²SCAN+rVV10. Any one molecule's loss can relieve that, so a fast loss may only thin the layer.", "r²SCAN+rVV10": 0.52, "rev-vdW-DF2": 0.58, "optB88-vdW": 0.66}, {"member": "bare Ru(0001)", "note": "C₂H₅S* + H₂ → C₂H₆S + H*. In r²SCAN+rVV10 its products lie 0.89 eV above that top, which can matter more to its rate. Its cell is the wider one. The bound molecule has a bond far longer than in the gas (H–H, by 28%), so it's only loosely called whole. The layer is crowded, in that its weakest molecule gains 0.5 eV less than a lone one in r²SCAN+rVV10. Any one molecule's loss can relieve that, so a fast loss may only thin the layer. ", "r²SCAN+rVV10": 1.42, "rev-vdW-DF2": 1.27, "optB88-vdW": 1.18}, {"member": "bare TiN(100)", "note": "C₂H₅S* + H₂ → C₂H₆S + H*. In r²SCAN+rVV10 its products lie 1.19 eV above that top, which can matter more to its rate. Its cell is the wider one.", "r²SCAN+rVV10": 0.57, "rev-vdW-DF2": 0.57, "optB88-vdW": 0.6}], "agreement": {"margin": 0.03, "all methods": {"on_each_member's_sign": {"agree": 3, "disagree": 0}, "on_each_pair's_order": {"agree": 2, "disagree": 1}}, "rev-vdW-DF2 against r²SCAN+rVV10": {"on_each_member's_sign": {"agree": 3, "disagree": 0}, "on_each_pair's_order": {"agree": 2, "disagree": 0, "too_close_to_tell": 1}, "mean_difference": -0.03, "mean_absolute_difference_as_percent_of_the_mean_size": 8.4, "mean_absolute_difference_in_changes_between_members_as_percent_of_their_mean_size": 23.3}, "optB88-vdW against r²SCAN+rVV10": {"on_each_member's_sign": {"agree": 3, "disagree": 0}, "on_each_pair's_order": {"agree": 2, "disagree": 1}, "mean_difference": -0.0233, "mean_absolute_difference_as_percent_of_the_mean_size": 16.3, "mean_absolute_difference_in_changes_between_members_as_percent_of_their_mean_size": 42.2}}}]}